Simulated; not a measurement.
{"formula": "SrTiO3", "space_group": "I4/mcm", "property": "point defect", "of": {"defect": "interstitial O"}, "method": {"name": "r²SCAN supercell at one k-point, searched from several starting structures in PBEsol, corrected for its size, and set against HSE06's band edges", "program": "VASP 6.6.1, with our DFT code for the band edges and the permittivity, and pydefect 0.10.1 for the correction", "known_error": "This sort of defect wasn't checked systematically, but donors' levels deeper than 0.1 eV were 0.4 eV from measured ones on average, and anion vacancies' 0.6 eV; formation energies were 0.5 eV off for Schottky and Frenkel pairs, nearly all in halides, and a like calculation of neutral oxygen vacancies was 0.8 eV off."}, "notes": ["Charges from 0 to −2 were calculated, in a supercell of 60 atoms whose images lie 9.6 Å apart. There, at one mean-value k-point, away from Γ, VASP relaxed nine defect structures with PBEsol, and then, with r²SCAN, the best at each charge that the defect held. A relaxation stops, often at its first step in the second functional, once it is predicted to gain under 4 meV more in the first or 8 meV in the second, and that gain is counted. One that runs out of steps may have up to 50 meV left. The size correction (after Kumagai and Oba) uses a static permittivity taken as over 200. In our DFT code's perturbation theory with r²SCAN a polar vibration is imaginary, at 88i cm⁻¹, so the crystal has no static permittivity of its own, and that vibration is taken as real and very soft.", "O₂ is taken as no richer than at 1000 K and 1 bar, and all else is at 0 K.", "Each charge's spin was chosen in PBEsol, at a k-point that splits degenerate levels, so a higher one may be the true one. Only its likeliest places were calculated, so a lower one may have been missed. Only the nearest neighbours are listed, so longer bonds may be left out. In such a compound of Ti, HSE06's gap may be too wide as well as too narrow, and the levels' depths err with it. The edges' error also passes into the formation energies of charged states, and of those with a shallow or localised carrier.", "The remaining notes are on the crystal's structure and ground state.", "The gap in r²SCAN is typically 20 to 30% too narrow, by our tests."], "caution": "Some of these results are doubtful; see the notes after them.", "values": {"host_band_gap_eV": 3.39, "stable_charges": [0, -2], "further_charges_may_be_stable": true, "transition_levels": [{"charges": "0/-2", "above_valence_band_eV": 2.14, "below_conduction_band_eV": 1.25}], "formation_energy_with_fermi_level_at_valence_band_top_eV": {"0": 2.81, "-1": 5.31, "-2": 7.09}, "formation_energy_with_fermi_level_in_mid_gap_eV": 2.81, "growth_for_these_energies": {"favours_the_defect": "most", "chemical_potentials_from_elements_at_0_K_eV": {"O": -1.1}, "in_equilibrium_with": ["O₂ gas at 1000 K and 1 bar"]}, "opposite_growth": {"chemical_potentials_from_elements_at_0_K_eV": {"O": -5.39}, "in_equilibrium_with": ["solid Sr₄Ti₃O₁₀ from the Materials Project", "solid Ti₂O from the Materials Project"], "adds_to_formation_energy_eV": 4.29}, "capture_of_a_carrier": {"charge_before": -2, "captures": "hole", "zero_phonon_line_eV": 1.77, "relaxation_energy_eV": 1.14, "mean_phonon_energy_meV": 43, "huang_rhys_factor": 26.6, "classical_barrier_to_nonradiative_capture_eV": 0.09, "emission_peak_if_radiative_eV": 0.63, "emission_width_at_300_K_eV": 0.63}}, "structure": {"cell": {"a": 5.518, "c": 7.827}, "sites": [["Sr", "4b", 0, 0.5, 0.25], ["Ti", "4c", 0, 0, 0], ["O", "4a", 0, 0, 0.25], ["O", "8h", 0.2333, 0.7333, 0]], "relaxed_in": "r²SCAN", "starting_structure": "a calculated one from the Materials Project"}, "ground_state": {"method": "r²SCAN", "program": "our DFT code", "energy_above_hull_meV_per_atom": 0, "magnetic_order": "none"}, "notes_on_the_results": {"notes": ["By its imaginary polar vibration the perfect crystal would distort at 0 K, and these numbers are for the undistorted form.", "Aligned by the mean electrostatic potential, HSE06's valence-band top lies 0.70 eV below r²SCAN's, and its conduction-band bottom 0.40 eV above r²SCAN's, whose gap is 2.29 eV with the supercell's settings. Unless it is said below, a deep level stays put while those edges move, so its depth changes by that edge's shift.", "The level (0/−2) takes more than one electron at once (negative U), and there the charge −1 lies 0.37 eV higher.", "At a charge of −2, it has 2 Ti at 1.96 Å, 1 O at 2.19 Å and 2 Sr at 2.35 Å, and one O atom has moved 1.1 Å away from it. At a charge of 0, it has 1 O at 1.45 Å, and one O atom has moved 0.7 Å away from it.", "From its element at 0 K, whatever else that would form, it costs 1.10 eV less.", "At a charge of −2 the defect can capture a hole from the valence-band top, which frees 1.77 eV. The atoms then move, by 2.1 amu^½ Å in mass-weighted distance, and give 1.14 eV to phonons, so the emission peaks at 0.63 eV. Of that relaxation, 0.29 eV is the correction for the cell's size, mostly for the ions' polarisation beyond it. The motion and its forces are only those within the cell. By the forces that set off that motion, the phonons' mean energy is 43 meV, and so the Huang–Rhys factor is 27. That makes the band 0.52 eV wide at half its height in the cold, and 0.63 eV at 300 K. The two states' parabolas cross 0.09 eV up, which is the classical barrier to capture without light. Any error in HSE06's gap passes into these energies. This capture is at the level (−1/−2), 1.77 eV above the valence-band top and 1.61 eV below the conduction-band bottom. That isn't among the levels above, since the state at a charge of −1 misses being stable by 0.37 eV where it comes nearest. In that state, with one unpaired electron and 90% of the atoms' spin on two O, it has 1 O at 1.91 Å and 2 Ti at 2.03 Å, and one O atom has moved 0.9 Å away from it. Stiff modes rule the phonons' mean energy, so the Huang–Rhys factor is a lower bound. The hole is taken from its band's edge, though by this method it first traps itself in this crystal, by perhaps 0.17 eV, which would lower the zero-phonon line by as much. In our tests in GaN, this method's emission peaks were 0.15 to 0.9 eV too low.", "No run was made at a positive charge, since the search stops where PBEsol shows no level of the defect's own for more holes, so such a state isn't ruled out."]}, "run_times": {"this_property": ["Our DFT code, r²SCAN single point, 2 runs (10 atoms): 5 s (75 k-points) and 8 s (7×7×7 k-mesh) on 4 vCPUs (AMD EPYC).", "Our DFT code, HSE06 single point with band energies (10 atoms, 75 k-points, bands at 3 k-points): 20 s on 16 vCPUs (AMD EPYC).", "Our DFT code, r²SCAN single point with band energies (10 atoms, 6×6×6 k-mesh, bands at 4 k-points): 7 s on 4 vCPUs (AMD EPYC).", "Our DFT code, r²SCAN DFPT Γ-point phonons, permittivity and Born charges with their ground state (10 atoms, 5×5×5 k-mesh, further k-points of its own for the field's response): 16 s on 16 vCPUs (AMD EPYC).", "pydefect, finite-size charge corrections, 15 runs: 2 to 3 s each on 4 vCPUs (AMD EPYC), summing to 35 s.", "Its runs, timed or not, include those on the perfect crystal, and any on an element, but not those behind its hull of competing phases."]}}